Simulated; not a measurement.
{"formula": "LaIrPd2Al4", "space_group": "R-3m", "property": "Mössbauer parameters", "of": {"nucleus": "193Ir"}, "method": {"name": "r²SCAN", "program": "dft", "known_error": "These runs use's own PAW data, which differ from the ground state's."}, "notes": ["Spin–orbit coupling is left out, which can move the gradients at and beside Ir. In our tests it moved some heavy elements' by next to nothing, and Bi's in Bi₂Se₃ by over half."], "structure": {"cell": {"a": 4.241, "c": 27.905}, "sites": [["La", "3a", 0, 0, 0], ["Ir", "3b", 0, 0, 0.5], ["Pd", "6c", 0, 0, 0.2302], ["Al", "6c", 0, 0, 0.1358], ["Al", "6c", 0, 0, 0.4085]], "relaxed_in": "r²SCAN", "starting_structure": "a calculated one from the Alexandria database"}, "values": {"sites": {"Ir": {"isomer_shift_mm_per_s": 0.17, "quadrupole_splitting_mm_per_s": 0.23, "Vzz_1e21_V_per_m2": 1.48, "asymmetry": 0, "Vzz_axis": "along c (towards a neighbouring Al)"}}}, "ground_state": {"method": "r²SCAN", "program": "dft", "energy_above_hull_meV_per_atom": 83, "magnetic_order": "none"}, "notes_on_the_results": {"notes": ["The parameters are for atoms at rest. Velocities are for the γ ray of 73 keV. The splitting has the sign of eQVzz, for the ground level's tabulated quadrupole moment Q of +751 mb (Stone, IAEA, INDC(NDS)-0833, 2021).", "By Löwdin's projections in the DFT code, Ir's d orbitals hold 8.25 electrons, and dxy + dx²−y² − (dxz + dyz)/2 − dz² is +0.07, with z along the axis of Vzz. These counts move charge from anions to cations, so they compare only between sites with like neighbours, and to about 0.03 electron. A positive imbalance makes Vzz more positive, but uneven p orbitals, which aren't counted, often outweigh it.", "The isomer shift is against Ir metal, from the density at the nucleus by a straight line that is fitted to the measured shifts of 7 sites. So few sites make the known error itself unsure, and five of them are complex ions, which we calculated in salts of our own choice."]}, "run_times": {"this_property": ["r²SCAN single point with electric field gradients (8 atoms, 3,267 k-points): 87 s on 4 vCPUs (Intel Xeon).", "r²SCAN single point with electric field gradients on a coarser k-mesh as a check (8 atoms, 1,350 k-points): 47 s on 4 vCPUs (Intel Xeon).", "r²SCAN single point (8 atoms, 722 k-points): 14 s on 4 vCPUs (AMD EPYC).", "Together these used 9.9 vCPU-minutes."]}}